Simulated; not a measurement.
{"formula": "GdNi7O12", "space_group": "Im-3", "property": "Bader charges", "method": {"name": "r²SCAN+U (U = 2.4 eV on Ni), with Bader's analysis of the density", "program": "our DFT code", "known_error": "In our tests on over 100 crystals, our DFT code's and VASP's mean charges of an element differed by 0.01 e in the median, and by about 0.3 e at most, in perchlorates, where our DFT code's match a calculation with all the electrons."}, "notes": ["A Bader charge is not an oxidation state: in a salt it's usually smaller, and in an alloy it also counts how the atoms share the space.", "Our own script averages the atoms' charges, and gives any maximum of the density on a bond between two like atoms of a non-metal or metalloid to those atoms.", "Electrons between the atoms, as in an electride, count as an atom's unless the density has a maximum there.", "The remaining notes are on the crystal's structure and ground state.", "r²SCAN+U can choose the wrong magnetic order, or give one to a crystal that really has none."], "caution": "The crystal's structure or ground state is in some doubt; see the notes after the results.", "structure": {"cell": {"a": 7.204}, "sites": [["Gd", "2a", 0, 0, 0], ["Ni", "6b", 0, 0.5, 0.5], ["Ni", "8c", 0.25, 0.25, 0.25], ["O", "24g", 0, 0.1752, 0.3085]], "relaxed_in": "r²SCAN+U (U = 2.4 eV on Ni)", "starting_structure": "a calculated one from the Open Quantum Materials Database"}, "values": {"mean_charges_e": {"Gd": 2.2, "Ni": 1.47, "O": -1.04}, "mean_basin_volumes_Å3": {"Gd": 13.0, "Ni": 7.7, "O": 10.0}}, "ground_state": {"method": "r²SCAN+U", "program": "our DFT code", "energy_above_hull_meV_per_atom": 64, "magnetic_order": "ferromagnetic", "kind_of_order_is_decided_in_this_method": false}, "notes_on_the_results": {"notes": ["The remaining notes are on the crystal's structure and ground state.", "The magnetic order is undecided, since the lowest states are too close to rank with confidence.", "The Ni ions lie on a symmetry axis and, by a rough count from the net moment, may have their d level partly filled, and no run started from a Jahn–Teller distortion that alternates from ion to ion. So r²SCAN+U could have missed a gap that needs such a distortion, or an order of the orbitals or charges.", "The crystal comes out as a metal with its U, which suits insulators: a U favours moments, and an order of charges or orbitals that would open a gap can be missed."]}, "run_times": {"this_property": ["Our DFT code, r²SCAN+U single point with Bader charges, 2 runs (20 atoms, 8×8×8 k-mesh, spin-polarised): 72 s to 2.7 min each on 16 vCPUs (AMD EPYC)."]}}